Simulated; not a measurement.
{"property": "core-level binding energies and their shifts (XPS)", "surface": "α-cristobalite SiO₂(101) with 4.9 single silanols per nm²", "species": "What this step leaves on the surface.", "step": "First ligand exchange, on α-cristobalite SiO₂(101) with 4.9 single silanols per nm²: Fe(iPr-amd)₂ binds at O–H and loses iPr-amd as HiPr-amd", "equation": "O–H* + Fe(iPr-amd)₂ → O–Fe(iPr-amd)* + HiPr-amd", "notation": "A star marks what is bound to the surface. iPr-amd is N,N'-diisopropylacetamidinato.", "molecules": ["Fe(iPr-amd)₂, bis(N,N'-diisopropylacetamidinato)iron", "HiPr-amd, N,N'-diisopropylacetamidine"], "structure_from": "r²SCAN+rVV10 in our DFT code relaxed it, after a search with a learned potential. In that functional the step's energy is -0.72 eV, where a negative one is downhill. That doesn't show that the step occurs, and the product may have lower forms.", "series": ["Core levels after a step on several surfaces: Fe(iPr-amd)₂ binds at X–H and loses iPr-amd as HiPr-amd, changing the surface", "Core levels after a step on α-cristobalite SiO₂(101) with 4.9 single silanols per nm²: M(iPr-amd)₂ binds at O–H and loses iPr-amd as HiPr-amd, changing the central atom M", "Core levels after a step on α-cristobalite SiO₂(101) with 4.9 single silanols per nm²: FeL₂ binds at O–H and loses L as HL, changing the ligand L"], "slab": "The slab was cut from the bulk crystal, with two sheets of tetrahedra. Its lowest layers are held at the bulk's places, and their cut bonds are capped with H. Its top was annealed with the learned potential PET-MAD-S 1.6, and r²SCAN+rVV10 then chose among several forms. Here its cell has 64 O, 32 Si, 32 H, Fe, 8 C and 2 N in all, on 1.63 nm², which makes 0.61 of the added species per nm².", "definition": "A binding energy is the energy that takes one electron out of that atom's core shell, with the other electrons relaxed and the nuclei held, as in the main line of an X-ray photoelectron spectrum (XPS). It counts from the clean face's vacuum level, with the substrate's own lines held where they are on the clean face, as spectra are aligned in practice. A measured spectrum counts from the sample's Fermi level, and so lies several eV lower, so it's the distances between the lines here, the substrate's included, that compare with one. A shift is this line less the other, so that a positive one is a higher binding energy. Its initial-state part is the change in the depth of the shell's Kohn–Sham level without a hole, and its final-state part is the rest, which is negative where the hole is better screened. Satellites, multiplets and vibrations are left out.", "method": "Plane-wave PAW DFT in VASP 6.6.1, in r²SCAN, HSE06 and PBEsol, all on that one structure, with a cutoff of 450 eV, real-space projectors, Gaussian smearing of 0.05 eV, the Γ point, and the Coulomb kernel cut off across the vacuum. The PAW files are O, Si_GW, H, Fe_sv_GW, C and N_GW. Each energy is the difference of two self-consistent total energies, with and without the hole (ΔSCF). The hole is spherical and has no spin, and the rest of the core is frozen. The runs are spin-polarised, with the total moment held at 4 μB. The electron leaves the slab. Our own classical correction turns the thin slab, with a hole in every cell, into a thick solid with one hole. It treats the hole as a charge in a layered dielectric (after Komsa and Pasquarello, Phys. Rev. Lett. 110, 095505, 2013), whose permittivity is the slab's own answer to a field in r²SCAN. With a hole the bands' fillings are held, with few or no empty bands, so VASP's warnings of too few bands and of their order are expected. The energy is minimised until a step gains under 3 meV, or for at most 21 steps (twice, if those still gain over 30), in PBEsol from the ground state's orbitals, and then in each other functional from the last one's. That aims at the state which grows out of the ground state, though where the hole pulls an empty level down, electrons can drift into it. Charges are Bader's, from critic2, and count the hole's own. They're only a rough guide to a shift, since a hole makes its atom's basin swell, and the border between two atoms of one element moves easily. So a species' gain of Bader electrons overstates what the hole draws from the slab, most of all where its atom is bonded to the surface. A bond here is a distance within about 0.4 Å of the sum of two covalent radii.", "scale": "The calculation gives only differences, so each functional is made to match one measured line of each element, which no shift depends on: Fe 2p3/2 at 706.8 eV from the Fermi level in LaFePO (as given by Kamihara et al., 2008), with HSE06 made to match r²SCAN on Fe(CO)5 gas instead; N 1s at 405.52 eV in NH3 gas (as given by Jana and Herbert, 2023); C 1s at 290.84 eV in CH4 gas (as given by Wang and Chong, 2025); O 1s at 539.9 eV in H2O gas (as given by Ozaki et al., 2016); Si 2p3/2 at 107.1 eV in SiH4 gas (our estimate from the 107.3 eV that Ozaki et al., 2016 give for Si 2p, which we take for the doublet's centre). ", "known_errors": "Our lab check was on OH, water and small molecules on oxides, half of them on TiO₂. r²SCAN missed 14 measured shifts between two lines of one element in one sample by 0.30 eV on average, or 11% of their mean size (HSE06 by 0.31 eV and PBEsol by 0.29 eV), and by 1.1 at most, and had the right sign in 14 of the 14 of 0.2 eV or more. It missed 4 distances between lines of unlike elements by 0.34 eV on average, or 0.16% (HSE06 by 0.26 eV and PBEsol by 0.53 eV), and by 0.5 at most. That met our own marks. It had no case like this one, with such a species on this sort of substrate, so these values' errors may be larger. A transition metal's own line in a compound is less sure: r²SCAN missed 6 measured shifts of Ti, Cr, Fe and Co between gases by 0.45 eV on average, or 18% (HSE06 by 0.30 eV). The scale of Fe is set in a metallic crystal, and carries over to other materials less well. On such scales r²SCAN's binding energies of gases were off from measurements by -0.1 to +0.1 eV for Sn, -1.2 to -0.3 eV for Ti, -1.1 to -0.3 eV for Cr, +0.3 to +0.4 eV for Fe and +0.2 to +0.9 eV for Co (at most 0.3%), and no other element was tested. A distance between such a line and another element's has that error too, and shifts between like compounds should be surer. On the molecules by which we chose the PAW files, r²SCAN's shifts differed on average from those of all-electron PySCF, whose whole core relaxes, by 0.02 eV for Fe (1%; 2 molecules; 0.02 eV in the final-state part alone), 0.04 eV for N (1%; 8 molecules; 0.02 eV in the final-state part alone), 0.05 eV for C (1%; 10 molecules; 0.03 eV in the final-state part alone), 0.03 eV for O (2%; 8 molecules; 0.05 eV in the final-state part alone) and 0.18 eV for Si (7%; 6 molecules; 0.11 eV in the final-state part alone). In tests on a few insulators and semiconductors, a line moved by 0.03 eV on average and 0.16 at most with the holes twice as far apart, at the same coverage (21 holes, in PBEsol); by 0.03 eV on average and 0.10 at most with a thicker slab (9 holes, in PBEsol); by 0.01 eV on average and 0.08 at most with a finer k-mesh (15 holes, in PBEsol); by 0.03 eV on average and 0.13 at most with a cutoff of 600 eV and exact projectors (9 holes, in r²SCAN). Between our thin slabs of one compound, the distance of the substrate's own lines from each other varies by up to about 0.4 eV (0.7 in SrTiO₃). No shift of a surface species from a free molecule was checked against measurements, and such a one also has the error of the face's vacuum level. The lines are for this coverage, and include the field of the species in the other cells. In three PBEsol tests outside metals, a quarter of the coverage moved a line by 0.14 to 0.37 eV, or 14 to 27% of the species' change to the vacuum level. A line also depends on its structure: bonds 0.02 Å shorter moved one molecule's Hf 4f by 0.22 eV.", "substrate": {"about": "Its own lines are of a hole on one atom near the clean slab's middle, which is only 4 Å under its outermost atoms, moved by their initial-state shifts to the mean of that element's atoms there.", "binding_energy_eV": {"Si 2p3/2": {"r²SCAN": 108.64, "HSE06": 108.69, "PBEsol": 108.4}, "O 1s": {"r²SCAN": 537.97, "HSE06": 537.95, "PBEsol": 537.94}}, "electronic_permittivity_in_the_slab's_middle_in_r²SCAN": 2.2, "change_of_the_vacuum_level_from_the_clean_face's_in_r²SCAN_eV": -0.65}, "lines": [{"line": "Fe 2p3/2", "atom": "Fe1", "which_is": "Fe in C8H17FeN2, bonded to 2 N, and to 2 O of the surface", "atoms_like_it_with_itself": 1, "bond_lengths_ang": {"N": [2.01, 2.13], "surface O": [1.85, 2.26]}, "height_over_the_clean_face's_outermost_heavy_atom_ang": 0.8, "rerun": "One of its first runs failed, stalled or didn't settle. So r²SCAN and HSE06 were run again from r²SCAN's own ground state, and those are the values here. PBEsol's correction for the images takes the new dipole too. At first r²SCAN gave 714.46 eV.", "doubt": "Its energy was slow to settle, probably as electrons drifted into a level that the hole pulls down. So every functional's value may include some or all of that transfer, and a measured line may be split, or lie higher. The atom has a moment, so its measured line is split by the hole's spin, and this is only about the mean of those parts. The functionals differ by over 1 eV, which is far more than usual.", "binding_energy_eV": {"r²SCAN": 714.5, "HSE06": 715.13, "PBEsol": 714.03}, "shifts": [{"from": "free Fe(CO)5's Fe bonded to 5 C", "eV": {"r²SCAN": -1.71, "HSE06": -1.08, "PBEsol": -2.04}, "initial-state_part_in_r²SCAN_eV": -1.91, "final-state_part_in_r²SCAN_eV": 0.2}], "in_r²SCAN": {"bader_charge_without_and_with_the_hole_e": [1.34, 1.39], "species'_gain_of_bader_electrons_with_the_hole": 0.27, "moment_without_and_with_the_hole_muB": [3.51, 2.71], "correction_for_the_hole's_images_already_included_eV": 2.25}}, {"line": "N 1s", "atom": "N2", "which_is": "N in C8H17FeN2, bonded to 2 C and Fe", "atoms_like_it_with_itself": 2, "bond_lengths_ang": {"C": [1.34, 1.47], "Fe": [2.13]}, "hydrogen_bonds": ["accepted from O, 1.79 Å from the H"], "height_over_the_clean_face's_outermost_heavy_atom_ang": 1.5, "doubt": "Its energy was slow to settle, probably as electrons drifted into a level that the hole pulls down. So every functional's value may include some or all of that transfer, and a measured line may be split, or lie higher. ", "binding_energy_eV": {"r²SCAN": 403.14, "HSE06": 403.17, "PBEsol": 403.36}, "shifts": [{"from": "free NH3's N bonded to 3 H", "eV": {"r²SCAN": -2.38, "HSE06": -2.35, "PBEsol": -2.16}, "initial-state_part_in_r²SCAN_eV": 0.58, "final-state_part_in_r²SCAN_eV": -2.96}], "in_r²SCAN": {"bader_charge_without_and_with_the_hole_e": [-1.37, -1.24], "species'_gain_of_bader_electrons_with_the_hole": 0.16, "range_of_the_like_atoms'_initial-state_shifts_from_this_one_eV": [0.0, 0.14], "correction_for_the_hole's_images_already_included_eV": 2.26}}, {"line": "C 1s", "atom": "C3", "which_is": "C in C8H17FeN2, bonded to H, N and 2 C", "atoms_like_it_with_itself": 2, "bond_lengths_ang": {"H": [1.1], "N": [1.47], "C": [1.53, 1.53]}, "height_over_the_clean_face's_outermost_heavy_atom_ang": 1.2, "doubt": "Its energy was slow to settle, probably as electrons drifted into a level that the hole pulls down. So every functional's value may include some or all of that transfer, and a measured line may be split, or lie higher. ", "binding_energy_eV": {"r²SCAN": 290.89, "HSE06": 290.95, "PBEsol": 290.98}, "shifts": [{"from": "free CH4's C bonded to 4 H", "eV": {"r²SCAN": 0.05, "HSE06": 0.11, "PBEsol": 0.14}, "initial-state_part_in_r²SCAN_eV": 1.92, "final-state_part_in_r²SCAN_eV": -1.87}], "in_r²SCAN": {"bader_charge_without_and_with_the_hole_e": [0.39, -0.72], "species'_gain_of_bader_electrons_with_the_hole": 0.09, "range_of_the_like_atoms'_initial-state_shifts_from_this_one_eV": [0.0, 0.2], "correction_for_the_hole's_images_already_included_eV": 2.23}}, {"line": "C 1s", "atom": "C4", "which_is": "C in C8H17FeN2, bonded to 2 N and C", "atoms_like_it_with_itself": 1, "bond_lengths_ang": {"N": [1.33, 1.34], "C": [1.5]}, "height_over_the_clean_face's_outermost_heavy_atom_ang": 2.7, "doubt": "Its energy was slow to settle, probably as electrons drifted into a level that the hole pulls down. So every functional's value may include some or all of that transfer, and a measured line may be split, or lie higher. ", "binding_energy_eV": {"r²SCAN": 291.79, "HSE06": 292.13, "PBEsol": 291.86}, "shifts": [{"from": "free CH4's C bonded to 4 H", "eV": {"r²SCAN": 0.95, "HSE06": 1.29, "PBEsol": 1.02}, "initial-state_part_in_r²SCAN_eV": 3.33, "final-state_part_in_r²SCAN_eV": -2.38}], "in_r²SCAN": {"bader_charge_without_and_with_the_hole_e": [1.18, -0.21], "species'_gain_of_bader_electrons_with_the_hole": 0.16, "correction_for_the_hole's_images_already_included_eV": 2.28}}, {"line": "C 1s", "atom": "C5", "which_is": "C in C8H17FeN2, bonded to 3 H and C", "atoms_like_it_with_itself": 4, "bond_lengths_ang": {"H": [1.09, 1.09, 1.09], "C": [1.53]}, "height_over_the_clean_face's_outermost_heavy_atom_ang": 1.8, "doubt": "Its energy was slow to settle, probably as electrons drifted into a level that the hole pulls down. So every functional's value may include some or all of that transfer, and a measured line may be split, or lie higher. ", "binding_energy_eV": {"r²SCAN": 289.94, "HSE06": 289.97, "PBEsol": 289.98}, "shifts": [{"from": "free CH4's C bonded to 4 H", "eV": {"r²SCAN": -0.9, "HSE06": -0.87, "PBEsol": -0.86}, "initial-state_part_in_r²SCAN_eV": 0.6, "final-state_part_in_r²SCAN_eV": -1.5}], "in_r²SCAN": {"bader_charge_without_and_with_the_hole_e": [-0.02, -1.11], "species'_gain_of_bader_electrons_with_the_hole": 0.08, "range_of_the_like_atoms'_initial-state_shifts_from_this_one_eV": [-0.05, 0.17], "correction_for_the_hole's_images_already_included_eV": 2.25}}, {"line": "C 1s", "atom": "C6", "which_is": "C in C8H17FeN2, bonded to 3 H and C", "atoms_like_it_with_itself": 1, "bond_lengths_ang": {"H": [1.09, 1.09, 1.09], "C": [1.5]}, "height_over_the_clean_face's_outermost_heavy_atom_ang": 3.9, "doubt": "Its energy was slow to settle, probably as electrons drifted into a level that the hole pulls down. So every functional's value may include some or all of that transfer, and a measured line may be split, or lie higher. ", "binding_energy_eV": {"r²SCAN": 290.75, "HSE06": 290.83, "PBEsol": 290.75}, "shifts": [{"from": "free CH4's C bonded to 4 H", "eV": {"r²SCAN": -0.09, "HSE06": -0.01, "PBEsol": -0.09}, "initial-state_part_in_r²SCAN_eV": 1.38, "final-state_part_in_r²SCAN_eV": -1.47}], "in_r²SCAN": {"bader_charge_without_and_with_the_hole_e": [-0.03, -1.13], "species'_gain_of_bader_electrons_with_the_hole": 0.1, "correction_for_the_hole's_images_already_included_eV": 2.39}}, {"line": "O 1s", "atom": "O7", "which_is": "surface O bonded to H and Si, and to Fe of the species", "atoms_like_it_with_itself": 1, "bond_lengths_ang": {"H": [0.97], "Si": [1.65], "species Fe": [2.26]}, "height_over_the_clean_face's_outermost_heavy_atom_ang": 0.0, "doubt": "Its energy was slow to settle, probably as electrons drifted into a level that the hole pulls down. So every functional's value may include some or all of that transfer, and a measured line may be split, or lie higher. ", "binding_energy_eV": {"r²SCAN": 539.04, "HSE06": 539.12, "PBEsol": 538.93}, "shifts": [{"from": "the substrate's own line", "eV": {"r²SCAN": 1.07, "HSE06": 1.17, "PBEsol": 0.99}, "initial-state_part_in_r²SCAN_eV": 0.94, "final-state_part_in_r²SCAN_eV": 0.13}], "in_r²SCAN": {"bader_charge_without_and_with_the_hole_e": [-1.48, -0.94], "correction_for_the_hole's_images_already_included_eV": 2.1}}, {"line": "O 1s", "atom": "O8", "which_is": "surface O bonded to Si, and to Fe of the species", "atoms_like_it_with_itself": 1, "bond_lengths_ang": {"Si": [1.58], "species Fe": [1.85]}, "height_over_the_clean_face's_outermost_heavy_atom_ang": -0.3, "binding_energy_eV": {"r²SCAN": 535.91, "HSE06": 535.86, "PBEsol": 535.99}, "shifts": [{"from": "the substrate's own line", "eV": {"r²SCAN": -2.06, "HSE06": -2.09, "PBEsol": -1.95}, "initial-state_part_in_r²SCAN_eV": -1.42, "final-state_part_in_r²SCAN_eV": -0.64}], "in_r²SCAN": {"bader_charge_without_and_with_the_hole_e": [-1.49, -0.85], "correction_for_the_hole's_images_already_included_eV": 2.1}}], "agreement_of_the_functionals": {"shifts_whose_sign_they_agree_on": 6, "shifts_whose_sign_they_disagree_on": 0, "other_shifts_within_0.1_eV_of_zero_in_one_or_more": 2, "their_mean_span": "0.25 eV, or 22% of the shifts' mean size"}, "clean_face's_top_atoms'_binding_energies_in_r²SCAN_eV": ["O bonded to H and Si, 0.3 Å deep: 538.52", "O bonded to 2 Si, 1.3 Å deep: 538.13", "O bonded to 2 Si, 1.9 Å deep: 538.04", "O bonded to 2 Si, 2.9 Å deep: 537.98"], "structure": {"about": "In Å, with z along the outward normal. The atoms with lines are numbered, and the rest of the species and the slab's nearest atoms follow.", "cell_ang": [[12.857, 0.0, 0.0], [-2.052, 12.692, 0.0], [0.0, 0.0, 23.0]], "atoms": ["Fe1 0.00 0.00 0.00", "N2 0.64 1.92 0.67", "C3 1.71 2.89 0.39", "C4 0.16 1.62 1.88", "C5 3.06 2.46 0.93", "C6 0.31 2.49 3.10", "O7 2.03 -0.54 -0.83", "O8 -1.16 -0.90 -1.12", "C 1.38 4.34 0.78", "N -0.50 0.47 1.88", "C -1.37 0.00 2.95", "C -2.70 0.75 2.93", "C -1.58 -1.50 2.75", "H 3.85 3.13 0.56", "H 3.09 2.50 2.03", "H 3.30 1.44 0.62", "H 1.78 2.89 -0.71", "H 0.36 4.60 0.50", "H 1.50 4.52 1.85", "H 2.06 5.01 0.25", "H -0.29 3.39 2.98", "H -0.02 1.97 4.00", "H 1.34 2.79 3.23", "H -0.89 0.15 3.92", "H -3.36 0.39 3.71", "H -3.19 0.60 1.96", "H -2.55 1.82 3.07", "H -2.04 -1.68 1.78", "H -0.63 -2.03 2.78", "H -2.23 -1.90 3.53", "H 2.22 -1.49 -0.76", "Si -1.41 -1.47 -2.57", "Si 2.38 0.18 -2.28", "H -0.82 2.45 -0.22", "O 1.05 1.04 -2.60", "O -0.57 -2.84 -2.81", "O -0.93 -0.39 -3.71", "O 2.60 -0.96 -3.39", "O 4.27 5.57 -1.14", "O 3.65 1.16 -2.16", "O -2.96 -1.89 -2.89", "O -0.08 4.41 -2.17", "O 2.45 4.53 -2.81", "O -1.61 2.76 -0.74", "H 5.19 5.56 -0.84", "H -3.97 2.28 -0.79", "Si -0.15 1.02 -3.71", "Si 0.99 5.16 -3.10", "O 0.48 8.80 -1.18", "Si -1.34 3.39 -2.20", "O 4.82 3.51 -2.73", "Si 4.01 4.89 -2.60", "O 1.12 6.72 -2.73"]}, "run_times": ["the ground state of a slab in VASP, in PBEsol and then r²SCAN and then HSE06, with its answer to a field (139 atoms): 5,670 s on 16 vCPUs (Intel Xeon).", "a core hole of a slab in VASP, in PBEsol and then r²SCAN and then HSE06, 8 runs (139 atoms): 2,212 to 4,528 s each on 16 vCPUs (AMD EPYC, Intel Xeon).", "a core hole of a slab in VASP, in r²SCAN and then HSE06 (139 atoms): 4,513 s on 16 vCPUs (Intel Xeon)."]}